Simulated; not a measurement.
{"formula": "La4BiTe2S", "space_group": "P2/m", "property": "plasma frequency and Fermi velocity", "method": {"name": "r²SCAN+rVV10", "program": "The DFT code and BoltzTraP2 26.3.1", "known_error": "In our tests on 28 metals, its plasma frequencies missed the measured ones by 13% in the median and were mostly too high, most of all in the magnets Fe and FeSn, at 1.7 and 2.6 times the measured."}, "notes": ["BoltzTraP2 interpolated the bands from 1664 irreducible k-points. The sums over the Fermi surface are at 300 K, without spin–orbit coupling. The plasma frequency is Drude's, unscreened. All electrons are taken to have one mean free path λ, which isn't calculated. Correlations that make electrons heavier are left out."], "values": {"plasma_frequency_eV": 2.72, "rms_fermi_velocity_1e5_m_per_s": 4.3, "resistivity_times_mean_free_path_1e-16_ohm_m2": 30.3, "lowest_plasma_frequency_eV": 2.36, "highest_plasma_frequency_eV": 2.91, "resistivity_times_mean_free_path_along_best_axis_1e-16_ohm_m2": 26.5, "resistivity_times_mean_free_path_along_worst_axis_1e-16_ohm_m2": 39.8}, "structure": {"cell": {"a": 7.805, "b": 4.465, "c": 7.845, "beta": 108.99}, "sites": [["La", "2m", 0.2772, 0, 0.7767], ["La", "2n", 0.2654, 0.5, 0.2359], ["Bi", "1a", 0, 0, 0], ["Te", "1f", 0, 0.5, 0.5], ["Te", "1g", 0.5, 0, 0.5], ["S", "1e", 0.5, 0.5, 0]], "relaxed_in": "r²SCAN+rVV10", "starting_structure": "a calculated one from the Alexandria database"}, "ground_state": {"method": "r²SCAN+rVV10", "program": "dft", "energy_above_hull_meV_per_atom": 48, "magnetic_order": "none"}, "notes_on_the_results": {"notes": ["The plasma frequency is 2.91 eV at 14° from [10−1], 2.85 along b and 2.36 at 14° from [101], with a root mean square of 2.72. On their own k-mesh, these sums have 0.49 states per eV and atom at the Fermi level.", "The resistivity times λ is 26.5 × 10⁻¹⁶ Ω m² at 10° from [10−1], 27.7 along b and 39.8 at 10° from [101], with a harmonic mean of 30.3."]}, "run_times": {"this_property": ["r²SCAN+rVV10 single point with band energies, 7 runs (8 atoms, 168 k-points): from 14 s (bands at 88 k-points) to 55 s (bands at 1,664 k-points) on 16 vCPUs (AMD EPYC), summing to 3.0 min.", "BoltzTraP2, band interpolation and Boltzmann transport, 4 runs (8 atoms, 4 bands): from 2 s (88 irreducible k-points) to 11 s (1,664 irreducible k-points) on 4 vCPUs (AMD EPYC), summing to 18 s.", "Together these used 49 vCPU-minutes."]}}